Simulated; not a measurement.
{"formula": "CaBi2HfO6", "space_group": "R3", "property": "point defect", "of": {"defect": "Hf on Bi's site", "site": ["Bi", "3a", 0, 0, 0.2172]}, "method": {"name": "r²SCAN supercell at one k-point, searched from several starting structures in PBEsol, relaxed in VASP, given its energies by single points in our DFT code, corrected for its size, and set against HSE06's band edges", "program": "VASP 6.6.1 for the supercells' structures, with our DFT code for their energies, our DFT code for the band edges and the permittivity, and pydefect 0.10.1 for the correction", "known_error": "This sort of defect wasn't checked systematically, but donors' levels deeper than 0.1 eV were 0.4 eV from measured ones on average, and anion vacancies' 0.6 eV; formation energies were 0.5 eV off for Schottky and Frenkel pairs, nearly all in halides, and a like calculation of neutral oxygen vacancies was 0.8 eV off. All those tests but the oxygen vacancies' had VASP's energies for the supercells, and not our DFT code's. The cells weren't relaxed again in our DFT code, which would usually change the energies only slightly."}, "notes": ["Charges from +1 to −1 were calculated, in a supercell of 60 atoms whose images lie 10.3 Å apart. There, at one mean-value k-point, away from Γ, VASP relaxed twelve defect structures with PBEsol, and then, with r²SCAN, the best at each charge that the defect held. A relaxation stops, often at its first step in the second functional, once it is predicted to gain under 4 meV more in the first or 8 meV in the second, and that gain is counted. One that runs out of steps may have up to 50 meV left. The size correction (after Kumagai and Oba) uses a static permittivity of 24 to 36 by axis. Of two sites it is on the one that is lowest at a charge of +1, by 0.43 eV in PBEsol. Its other charges were started only there, and on another site its levels may differ.", "Each charge's spin was chosen at a k-point that splits degenerate levels, and in PBEsol unless another came close there, so a higher one may be the true one. Only the nearest neighbours are listed, so longer bonds may be left out. In such a compound of Bi, HSE06's gap may be too wide as well as too narrow, and the levels' depths err with it. The edges' error also passes into the formation energies of charged states, and of those with a shallow or localised carrier.", "The remaining notes are on the crystal's structure and ground state.", "With spin–orbit coupling a gap in r²SCAN is usually too narrow, so it needn't be nearer the real one than the gap without."], "caution": "Some of these results are doubtful; see the notes after them.", "values": {"host_band_gap_eV": 4.29, "stable_charges": [1], "further_charges_may_be_stable": true, "transition_levels": [], "formation_energy_with_fermi_level_at_valence_band_top_eV": {"+1": -1.57}, "formation_energy_with_fermi_level_in_mid_gap_eV": 0.57, "growth_for_these_energies": {"favours_the_defect": "most", "chemical_potentials_from_elements_at_0_K_eV": {"Hf": -7.13, "Bi": 0.0}, "in_equilibrium_with": ["the phases into which the crystal would decompose, in its place", "elemental Bi", "solid Bi₂O₃ from the Materials Project", "solid HfO₂ from the Materials Project"]}, "opposite_growth": {"chemical_potentials_from_elements_at_0_K_eV": {"Hf": -9.36, "Bi": -1.56}, "in_equilibrium_with": ["the phases into which the crystal would decompose, in its place", "O₂ gas at 1000 K and 1 bar", "solid Bi₂O₃ from the Materials Project", "solid CaHfO₃ from the Materials Project", "solid CaBi₂O₄ from the Materials Project"], "adds_to_formation_energy_eV": 0.68}}, "structure": {"cell": {"a": 5.913, "c": 14.847}, "sites": [["Ca", "3a", 0, 0, 0], ["Bi", "3a", 0, 0, 0.2172], ["Bi", "3a", 0, 0, 0.7148], ["Hf", "3a", 0, 0, 0.5053], ["O", "9b", 0.0123, 0.4195, 0.78], ["O", "9b", 0.0284, 0.7519, 0.6079]], "relaxed_in": "r²SCAN", "starting_structure": "a calculated one from the Alexandria database"}, "ground_state": {"method": "r²SCAN", "program": "our DFT code", "energy_above_hull_meV_per_atom": 54, "magnetic_order": "none"}, "notes_on_the_results": {"notes": ["Aligned by the mean electrostatic potential, HSE06's valence-band top lies 0.50 eV below r²SCAN's, and its conduction-band bottom 0.19 eV above r²SCAN's, whose gap is 3.59 eV with the supercell's settings. These values leave out spin–orbit coupling, which narrows the ground state's gap by 0.59 eV. Unless it is said below, a deep level stays put while those edges move, so its depth changes by that edge's shift.", "The formation energies and levels are from single points in our DFT code with r²SCAN, at the same k-point, on the structures that VASP relaxed: the perfect cell's and the defect's at charges of +1, 0 and −1. The elements' energies are our DFT code's too, as the chemical potentials are. The structures, the spins, the orbitals that decide which states count and the relaxation that follows a capture are VASP's. So are r²SCAN's own gap and band edges above.", "At a charge of +1, it has 6 O at 2.09 to 2.18 Å, where Bi had 6 O at 2.31 to 2.48 Å. At a charge of −1, it has 6 O at 2.07 to 2.19 Å, where Bi had 6 O at 2.31 to 2.48 Å, and one Bi atom has moved 0.8 Å off its site.", "These energies put the crystal 54 meV per atom above its competing phases of other formulas, so it is taken as level with them, which narrows the chemical potentials' range or fixes them.", "The following capture's numbers are only for information, and aren't settled, since the energy of one of its two charges isn't. At a charge of −1 the defect can capture a hole from the valence-band top, which frees 3.05 eV. The atoms then move, by 4.6 amu^½ Å in mass-weighted distance, and give 0.70 eV to phonons, so the emission peaks at 2.35 eV. Of that relaxation, 0.12 eV is the correction for the cell's size, mostly for the ions' polarisation beyond it. The motion and its forces are only those within the cell. By the forces that set off that motion, the phonons' mean energy is 44 meV, and so the Huang–Rhys factor is 16. That makes the band 0.41 eV wide at half its height in the cold, and 0.50 eV at 300 K. The two states' parabolas cross 2.0 eV up, which is the classical barrier to capture without light. Any error in HSE06's gap passes into these energies. This capture is at the level (0/−1), 3.05 eV above the valence-band top and 1.24 eV below the conduction-band bottom. That isn't among the levels above, since the state at a charge of 0 misses being stable by 0.19 eV where it comes nearest. In that state, with one unpaired electron and 68% of the atoms' spin on one Bi, it has 6 O at 2.06 to 2.19 Å, where Bi had 6 O at 2.31 to 2.48 Å.", "At a charge of −1 at least one starting structure didn't settle, or rearranged the whole cell, and is left out. Where Hf has a partly filled d or f shell, its levels are less sure, since r²SCAN misplaces such a shell.", "At a charge of −1, but for the move of the conduction-band bottom to HSE06's, electrons are bound hardly more deeply than in the perfect crystal, if at all, and may lie on the host. So that charge isn't counted. Whether a charge more negative than +1 is stable isn't known, since that turns on an energy that this method can't give.", "These numbers aren't settled, and are only for information. With the Fermi level at the valence-band top, the formation energy came out at 1.85 eV at a charge of 0 and 4.89 eV at −1. Counted from the valence-band top, the runs put the level (+1/−1) at 3.23 eV.", "O₂ is taken as no richer than at 1000 K and 1 bar, and all else is at 0 K. With the Fermi level less than 1.57 eV above the valence-band top its energy is below zero, so it would form until it had pushed the Fermi level back. No growth is in equilibrium with so unstable a crystal. Its own atoms' chemical potentials are on average 0.05 eV higher than those that are used, and one element's may be many times that, which would shift the formation energies, but not the levels.", "The remaining notes are on the crystal's structure and ground state.", "Without spin–orbit coupling, a wide gap in r²SCAN of an oxide of Bi is typically within about 10% of the measured edge of absorption."]}, "run_times": {"this_property": ["Our DFT code, r²SCAN single point (10 atoms, 4×4×4 k-mesh): 7 s on 4 vCPUs (AMD EPYC).", "Our DFT code, HSE06 single point with band energies (10 atoms, 50 k-points, bands at 2 k-points): 36 s on 16 vCPUs (AMD EPYC).", "Our DFT code, r²SCAN single point with band energies (10 atoms, 5×5×5 k-mesh, bands at 4 k-points): 10 s on 4 vCPUs (AMD EPYC).", "Our DFT code, r²SCAN DFPT Γ-point phonons, permittivity and Born charges with their ground state (10 atoms, 4×4×4 k-mesh, further k-points of its own for the field's response): 26 s on 16 vCPUs (AMD EPYC).", "pydefect, finite-size charge corrections, 12 runs: 2 to 3 s each on 4 vCPUs (AMD EPYC), summing to 32 s.", "Our DFT code, r²SCAN single point, 4 runs (60 atoms, 1 k-point): from 47 s (charged cell) to 81 s (spin-polarised) on 4 vCPUs (Intel Xeon), summing to 3.9 min.", "Its runs, timed or not, include those on the perfect crystal, and any on an element, but not those behind its hull of competing phases."]}}